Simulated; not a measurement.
{"formula": "PrAlO3", "space_group": "Pm-3m", "property": "Seebeck coefficient against doping and temperature", "of": {"carriers": "electrons"}, "method": {"name": "Boltzmann equation at a constant relaxation time, on HSE06's bands without spin–orbit coupling, as our own script fitted them to its levels and r²SCAN's", "program": "Our DFT code and BoltzTraP2 26.3.1", "known_error": "In our only tests with gaps over 1 eV in r²SCAN, on three oxides and TiCoSb, whose gaps reach 2.2 eV, it fell short of all 14 measured coefficients, typically by a third. Those tests were with spin–orbit coupling."}, "notes": ["BoltzTraP2 interpolated the bands from 92 k-points that symmetry leaves distinct, and misses further points near the edges by about 1 meV.", "Each mass is that of one parabolic band with as many electrons and the same conductivity or Seebeck coefficient.", "While one sign of carrier conducts, the coefficient depends on how the relaxation time changes with energy, and not on its length. The second set of values has scattering in proportion to the density of states, which in doped crystals missed measurements by more, nearly always falling short, and sometimes had the wrong sign.", "The highest power factor is sought among the dopings of 10¹⁷ to 10²¹ per cm³ that give the coefficient the carriers' own sign, and leave the Fermi level within 0.5 eV of the gap.", "Doping only moves the Fermi level in the static crystal's bands, which is crude at 10²¹ per cm³. Phonon drag and polarons are left out, and whether the crystal can be so doped or so heated isn't calculated.", "The remaining notes are on the crystal's structure and ground state.", "A real form can lie above another if it is made at high pressure or temperature. DFT can also misrank two forms, as r²SCAN puts rutile above anatase, and hcp Co above bcc.", "Pr is calculated as trivalent, with its 4f electrons held in the core, so their moment and levels are left out. Its PAW file is pslibrary's, regenerated with an added f projector that was set by agreement with VASP.", "Pr's filled 4f level can really lie above the anions' bands, and narrow the gap greatly.", "The gap in r²SCAN is usually too narrow, unless a real 4f level lies inside it."], "caution": "Some of these results are doubtful; see the notes after them.", "values": {"net_doping_per_cm3": [1e+18, 1e+19, 1e+20, 1e+21], "seebeck_coefficient_microvolt_per_K": {"300 K": [-436, -242, -85, null], "600 K": [-526, -329, -149, null], "900 K": [-580, -382, -194, -61]}, "seebeck_coefficient_with_scattering_by_density_of_states_microvolt_per_K": {"300 K": [-386, -198, -58, null], "600 K": [-477, -282, -109, null], "900 K": [-529, -332, -149, -31]}, "conductivity_over_relaxation_time_1e18_per_ohm_m_s": {"300 K": [0.07, 0.7, 6.7, null], "600 K": [0.068, 0.68, 6.6, null], "900 K": [0.066, 0.66, 6.5, 56]}, "fermi_level_above_the_conduction_band_bottom_eV": {"300 K": [-0.06, 0.0, 0.12, null], "600 K": [-0.19, -0.06, 0.1, null], "900 K": [-0.33, -0.15, 0.06, 0.5]}, "conductivity_mass_in_electron_masses": {"300 K": [0.4, 0.4, 0.42, null], "600 K": [0.42, 0.42, 0.43, null], "900 K": [0.43, 0.43, 0.44, 0.5]}, "seebeck_mass_in_electron_masses": {"300 K": [0.64, 0.64, 0.64, null], "600 K": [0.64, 0.64, 0.65, null], "900 K": [0.65, 0.65, 0.66, 0.69]}, "highest_power_factor_over_relaxation_time_1e10_W_per_m_K2_s": {"300 K": 5.3, "600 K": 15, "900 K": 27}, "doping_at_that_power_factor_per_cm3": {"300 K": 5e+19, "600 K": 1e+20, "900 K": 2e+20}, "seebeck_coefficient_at_that_power_factor_microvolt_per_K": {"300 K": -129, "600 K": -131, "900 K": -135}, "gap_of_these_bands_eV": 4.34}, "structure": {"cell": {"a": 3.765}, "sites": [["Pr", "1a", 0, 0, 0], ["Al", "1b", 0.5, 0.5, 0.5], ["O", "3c", 0, 0.5, 0.5]], "relaxed_in": "r²SCAN", "starting_structure": "a calculated one from the Materials Project"}, "ground_state": {"method": "r²SCAN", "program": "our DFT code", "energy_above_hull_meV_per_atom": 12, "magnetic_order_without_4f_moments": "none"}, "notes_on_the_results": {"notes": ["The bands are r²SCAN's, corrected by a fit to HSE06's own levels at 58 k-points. Near the edges the fit misses a point that is left out of it by about 1 meV, on average.", "The bands have a gap of 4.34 eV, against a gap of 3.39 eV in r²SCAN. The 4f electrons of Pr are held in the core. That leaves out their moments, which would scatter the carriers, and their levels, which may lie in the gap and trap them.", "Within 0.3 eV of their bottom, the conduction bands have minima at Γ (one valley, shared by 2 bands).", "These bands leave out spin–orbit coupling, which our DFT code can't give with the PAW files that we made to hold 4f in the core. It would change the coefficient wherever it splits or moves a band's edge, and may well split the electrons', which several bands share. In VASP's r²SCAN, the bands have a gap of 3.41 eV with it, and a gap of 3.42 eV without.", "A null Seebeck coefficient at one doping is where the Fermi level would lie over 0.5 eV beyond the gap, which wasn't calculated.", "The remaining notes are on the crystal's structure and ground state.", "The crystal lies 12 meV per atom above another structure of this formula, one from the Materials Project in space group R-3c."]}, "run_times": {"this_property": ["Our DFT code, r²SCAN single point with band energies, 4 runs (5 atoms, 256 k-points): from 5 s (bands at 10 k-points) to 7 s (bands at 17 k-points) on 4 vCPUs (Intel Xeon), summing to 24 s.", "Gaussian-process model of a hybrid's correction to the bands, 3 runs: 1 s each on 4 vCPUs (Intel Xeon), summing to 3 s.", "Our DFT code, HSE06 single point with band energies, 2 runs (5 atoms, 5×5×5 k-mesh, light settings): 45 s (bands at 28 k-points) and 48 s (bands at 20 k-points) on 16 vCPUs (Intel Xeon).", "BoltzTraP2, band interpolation and Boltzmann transport (5 atoms, 5 bands, 92 irreducible k-points): 6 s on 4 vCPUs (Intel Xeon).", "BoltzTraP2, band interpolation and search for valleys (5 atoms, 5 bands, 92 irreducible k-points): 3 s on 4 vCPUs (Intel Xeon).", "Together these used 27 vCPU-minutes."]}}